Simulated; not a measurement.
{"series": "Sb in the voids of amorphous compounds that are half Ta", "what_changes": "the other half", "about": "These values are gathered from the members' own records, and the series may have further members that aren't given here. A pair of members is compared in the methods that have both. The methods disagree on it if two put it in opposite orders, each by more than any stated margin, and it's otherwise too close to tell if one is within that margin. Signs are counted likewise. A percentage is null where the mean size is within the margin. Agreement between methods doesn't show that they're right.", "quantities": [{"quantity": "the mean solution energy of an extra atom that was put into a void, against its element, in eV", "methods_and_checks": ["Plane-wave PAW DFT, on paths that a learned potential proposed, in cells of 100 to 120 atoms that learned potentials quenched. The other methods are single points on them, and PBEsol's and RPBE's are scaled to their own volumes. This missed its check. It rests on three loose measurements of Cu's activation energy, with a mark of 25% on average. The last probably includes the energy of solution, and our mean top over the element is 58% under it. We found no value that we could use for amorphous Ta–N, Ta–Si–N, Ti–Si–N, W–N or a carbide. In 32 scored cases in metallic glasses the same barrier was on average 53% off, and too low in all. So these single hops' barriers and rates shouldn't be taken for those of long-range diffusion. No solution energy was checked. Sites differ, so in nitrides and carbides a case's mean solution energy has a standard error of about 0.24 eV (34% of its typical size), and its mean barrier one of 0.23 eV (18%). In other hosts those are 0.16 eV (26%) and 0.18 eV (16%)."], "members": [{"member": "amorphous TaC", "note": "In 2 of 6 places it took a host atom's site. Its record has doubts on 4 of 6 places.", "r²SCAN": 1.43, "PBEsol": 0.99, "RPBE": 1.45}, {"member": "amorphous Ta₅₀C₂₅N₂₅", "note": "In 1 of 6 places it took a host atom's site. Its record has doubts on 2 of 6 places.", "r²SCAN": 1.95, "PBEsol": 1.32, "RPBE": 1.9}, {"member": "amorphous TaN", "note": "In 1 of 6 places it took a host atom's site. Its record has doubts on 2 of 6 places.", "r²SCAN": 1.97, "PBEsol": 1.58, "RPBE": 2.06}, {"member": "amorphous Ta₅₀N₃₂O₁₈", "note": "In 1 of 6 places it took a host atom's site. Its record has doubts on 1 of 6 places.", "r²SCAN": 0.96, "PBEsol": 0.71, "RPBE": 1.46}], "agreement": {"margin": 0.05, "all methods": {"on_each_member's_sign": {"agree": 4, "disagree": 0}, "on_each_pair's_order": {"agree": 4, "disagree": 0, "too_close_to_tell": 2}}, "PBEsol against r²SCAN": {"on_each_member's_sign": {"agree": 4, "disagree": 0}, "on_each_pair's_order": {"agree": 5, "disagree": 0, "too_close_to_tell": 1}, "mean_difference": -0.427, "mean_absolute_difference_as_percent_of_the_mean_size": 27.1, "mean_absolute_difference_in_changes_between_members_as_percent_of_their_mean_size": 33.5}, "RPBE against r²SCAN": {"on_each_member's_sign": {"agree": 4, "disagree": 0}, "on_each_pair's_order": {"agree": 4, "disagree": 0, "too_close_to_tell": 2}, "mean_difference": 0.14, "mean_absolute_difference_as_percent_of_the_mean_size": 10.5, "mean_absolute_difference_in_changes_between_members_as_percent_of_their_mean_size": 48.5}}}, {"quantity": "the mean barrier of the lowest single hop that was found from where it came to rest, in eV", "methods_and_checks": ["Plane-wave PAW DFT, on paths that a learned potential proposed, in cells of 100 to 120 atoms that learned potentials quenched. The other methods are single points on them, and PBEsol's and RPBE's are scaled to their own volumes. This missed its check. It rests on three loose measurements of Cu's activation energy, with a mark of 25% on average. The last probably includes the energy of solution, and our mean top over the element is 58% under it. We found no value that we could use for amorphous Ta–N, Ta–Si–N, Ti–Si–N, W–N or a carbide. In 32 scored cases in metallic glasses the same barrier was on average 53% off, and too low in all. So these single hops' barriers and rates shouldn't be taken for those of long-range diffusion. No solution energy was checked. Sites differ, so in nitrides and carbides a case's mean solution energy has a standard error of about 0.24 eV (34% of its typical size), and its mean barrier one of 0.23 eV (18%). In other hosts those are 0.16 eV (26%) and 0.18 eV (16%)."], "members": [{"member": "amorphous TaC", "note": "In 2 of 6 places it took a host atom's site. Its record has doubts on 4 of 6 places.", "r²SCAN": 2.5, "PBEsol": 2.48, "RPBE": 2.32}, {"member": "amorphous Ta₅₀C₂₅N₂₅", "note": "In 1 of 6 places it took a host atom's site. Its record has doubts on 2 of 6 places.", "r²SCAN": 2.68, "PBEsol": 2.83, "RPBE": 2.46}, {"member": "amorphous TaN", "note": "In 1 of 6 places it took a host atom's site. Its record has doubts on 2 of 6 places.", "r²SCAN": 3.24, "PBEsol": 3.31, "RPBE": 2.91}, {"member": "amorphous Ta₅₀N₃₂O₁₈", "note": "In 1 of 6 places it took a host atom's site. Its record has doubts on 1 of 6 places.", "r²SCAN": 2.39, "PBEsol": 2.33, "RPBE": 2.17}], "agreement": {"margin": 0.05, "all methods": {"on_each_member's_sign": {"agree": 4, "disagree": 0}, "on_each_pair's_order": {"agree": 6, "disagree": 0}}, "PBEsol against r²SCAN": {"on_each_member's_sign": {"agree": 4, "disagree": 0}, "on_each_pair's_order": {"agree": 6, "disagree": 0}, "mean_difference": 0.035, "mean_absolute_difference_as_percent_of_the_mean_size": 2.8, "mean_absolute_difference_in_changes_between_members_as_percent_of_their_mean_size": 26.4}, "RPBE against r²SCAN": {"on_each_member's_sign": {"agree": 4, "disagree": 0}, "on_each_pair's_order": {"agree": 6, "disagree": 0}, "mean_difference": -0.238, "mean_absolute_difference_as_percent_of_the_mean_size": 8.8, "mean_absolute_difference_in_changes_between_members_as_percent_of_their_mean_size": 16.5}}}, {"quantity": "the mean energy at that hop's top, against the guest's element, in eV", "methods_and_checks": ["Plane-wave PAW DFT, on paths that a learned potential proposed, in cells of 100 to 120 atoms that learned potentials quenched. The other methods are single points on them, and PBEsol's and RPBE's are scaled to their own volumes. This missed its check. It rests on three loose measurements of Cu's activation energy, with a mark of 25% on average. The last probably includes the energy of solution, and our mean top over the element is 58% under it. We found no value that we could use for amorphous Ta–N, Ta–Si–N, Ti–Si–N, W–N or a carbide. In 32 scored cases in metallic glasses the same barrier was on average 53% off, and too low in all. So these single hops' barriers and rates shouldn't be taken for those of long-range diffusion. No solution energy was checked. Sites differ, so in nitrides and carbides a case's mean solution energy has a standard error of about 0.24 eV (34% of its typical size), and its mean barrier one of 0.23 eV (18%). In other hosts those are 0.16 eV (26%) and 0.18 eV (16%)."], "members": [{"member": "amorphous TaC", "note": "In 2 of 6 places it took a host atom's site. Its record has doubts on 4 of 6 places.", "r²SCAN": 3.94, "PBEsol": 3.47, "RPBE": 3.76}, {"member": "amorphous Ta₅₀C₂₅N₂₅", "note": "In 1 of 6 places it took a host atom's site. Its record has doubts on 2 of 6 places.", "r²SCAN": 4.63, "PBEsol": 4.15, "RPBE": 4.36}, {"member": "amorphous TaN", "note": "In 1 of 6 places it took a host atom's site. Its record has doubts on 2 of 6 places.", "r²SCAN": 5.21, "PBEsol": 4.89, "RPBE": 4.97}, {"member": "amorphous Ta₅₀N₃₂O₁₈", "note": "In 1 of 6 places it took a host atom's site. Its record has doubts on 1 of 6 places.", "r²SCAN": 3.36, "PBEsol": 3.05, "RPBE": 3.63}], "agreement": {"margin": 0.05, "all methods": {"on_each_member's_sign": {"agree": 4, "disagree": 0}, "on_each_pair's_order": {"agree": 6, "disagree": 0}}, "PBEsol against r²SCAN": {"on_each_member's_sign": {"agree": 4, "disagree": 0}, "on_each_pair's_order": {"agree": 6, "disagree": 0}, "mean_difference": -0.395, "mean_absolute_difference_as_percent_of_the_mean_size": 9.2, "mean_absolute_difference_in_changes_between_members_as_percent_of_their_mean_size": 10.6}, "RPBE against r²SCAN": {"on_each_member's_sign": {"agree": 4, "disagree": 0}, "on_each_pair's_order": {"agree": 6, "disagree": 0}, "mean_difference": -0.105, "mean_absolute_difference_as_percent_of_the_mean_size": 5.6, "mean_absolute_difference_in_changes_between_members_as_percent_of_their_mean_size": 26.9}}}]}